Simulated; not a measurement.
{"formula": "LiCaCrF6", "space_group": "P312", "property": "magnetocrystalline anisotropy and orbital moments", "method": {"name": "r²SCAN with spin–orbit coupling, in the projected form, by second variation", "program": "dft", "known_error": "On insulators with first-row d³ or high-spin d⁵ ions in our tests, it missed the measured anisotropy by up to 0.35 meV per magnetic atom. On eight of those in the DFT code, second variation missed by up to 0.13 meV, which was half of that crystal's measured value, and gave the wrong sign for one with a tiny anisotropy. r²SCAN has no unique form for spins that can tilt. On 60 random magnets with small cells, in the DFT code but with older PAW data and coarser k-meshes, the spin–orbit part in its multicollinear form, which we trust less, differed from the projected form's by a median of 21%, and had the other sign for 6. In the projected form, second variation came within 10% of self-consistent runs for 56 of the 58 of those that had both."}, "notes": ["These values belong to the calculated collinear order, which may well not be the real one, and another order would have others.", "The anisotropy is for 0 K, and includes the dipolar energy. We haven't tested the orbital moments against measurements.", "The remaining notes are on the crystal's structure and ground state.", "In our tests on five chlorides and bromides, the gap in r²SCAN with a U was up to 1.5 eV too narrow. We have tested no fluoride, whose gap may be several eV too narrow.", "r²SCAN+U can choose the wrong magnetic order, or give one to a crystal that really has none."], "caution": "Some of these results are doubtful; see the notes after them.", "values": {"anisotropy_constant_MJ_per_m3": 0.02, "anisotropy_energy_meV_per_magnetic_atom": 0.014, "easy_axis": "c", "direction_is_clear_of_the_known_error": false, "spin_magnetisation_T": 0.32, "orbital_moments_μB": {"spins along c": {"Cr": -0.025}, "spins along [1 −1 0]": {"Cr": -0.024}}}, "structure": {"cell": {"a": 5.082, "c": 4.899}, "sites": [["Li", "1a", 0, 0, 0], ["Ca", "1d", "1/3", "2/3", 0.5], ["Cr", "1e", "2/3", "1/3", 0], ["F", "6l", 0.3478, 0.0298, 0.2191]], "relaxed_in": "r²SCAN+U (U = 1 eV on Cr)", "starting_structure": "a calculated one from the Alexandria database"}, "ground_state": {"method": "r²SCAN+U", "program": "dft", "energy_above_hull_meV_per_atom": 0, "magnetic_order": "ferromagnetic", "kind_of_order_is_decided_in_this_method": false}, "notes_on_the_results": {"notes": ["Spin–orbit coupling is added to the collinear state by second variation. In r²SCAN the spin moments within atomic spheres are Cr 2.40 μB. This calculation leaves out the U, so its moments and gap differ from the ground state's. Without spin–orbit coupling, and on a rough k-mesh, the gap is about 3.8 eV.", "The easy axis comes out as c. Spins at right angles to it, along [1 −1 0], cost 0.0137 meV per magnetic atom more, so K = 0.0200 MJ/m³. K is less than semilocal functionals usually miss by in an insulator, so which direction is easier isn't settled.", "In meV per magnetic atom, the energy along [1 −1 0] less that along c is made of +0.0155 from spin–orbit coupling in second variation and −0.0019 from the dipolar fields between the atoms (without a sample's shape). Half the change in each element's spin–orbit energy is Li +0.0000, Ca −0.0001, Cr +0.0151, F +0.0006. That splits what two elements cause together equally between them, and would add up to the first part if second order were exact.", "Orbital moments are means over a site's atoms, projected on orthogonalised (Löwdin) atomic orbitals, in second variation, and positive where parallel to the atom's spin.", "The anisotropy field 2|K|/M would be 0.158 T and the hardness 0.50, but no field, magnetic hardness or energy product is given as a value, since K's sign isn't settled.", "The dipolar part is summed over the spin density of the run without spin–orbit coupling. It leaves out each atom's field on itself, taking an atom to be all the points that lie nearest to it. With touching spheres as the atoms, it would be +0.0000 meV per magnetic atom, in place of −0.0019.", "In its projected form, r²SCAN sees the spin density only along the direction that is being tested, so a tilt of the spins away from that direction has no exchange field.", "The finest k-mesh has 768 points, with a smearing of 0.05 eV. The directions are compared by their free energies at that smearing. The PAW data and the cutoff, of 627 eV, are the defaults of the DFT code.", "The remaining notes are on the crystal's structure and ground state.", "The magnetic order is undecided, since the lowest states are too close to rank with confidence.", "The gap depends on the order: in r²SCAN+U and on the same k-points, another state, with opposed spins and no net moment, has a gap that is 0.11 eV wider."]}, "run_times": {"this_property": ["r²SCAN single point (9 atoms, 96 k-points, spin-polarised): 14 s on 4 vCPUs (Intel Xeon).", "NumPy and SciPy, dipolar sum over the spin density: 6 s on 4 vCPUs (Intel Xeon).", "r²SCAN single point with force-theorem magnetic anisotropy, continued from the converged state (9 atoms, 96 k-points, 768-point k-mesh for the non-self-consistent bands, spin-polarised): 77 s on 4 vCPUs (Intel Xeon).", "Together these used 6.5 vCPU-minutes."]}}